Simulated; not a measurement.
{"step": "CH3OH* + Cl* → CH3O* + HCl*", "face": "Rh(211)", "about": "Part of a network of reactions for the thermal atomic layer deposition of Rh on itself. The slab was cut from the crystal at rev-vdW-DF2's lattice (a = 3.811 Å), and is 8.4 Å thick, with its lowest 50% of atoms held. It has (111) terraces three atoms wide, between (100) steps. In rev-vdW-DF2's tests of this slab with Cl, CO and an adatom, a finer k-mesh than the energies' moved an energy of adsorption by up to 0.02 eV (1.3%), a wider cell (where the site was the same) by 0.006 eV (0.4%), and more held layers by 0.03 eV (1.7%), where the percentages are of those energies' mean size. The clean slab has no moment in rev-vdW-DF2, but r²SCAN+rVV10 has a magnetic state that is 2 meV an atom lower, which isn't used.", "method": "Plane-wave PAW DFT in our DFT code. rev-vdW-DF2 made the structures and vibrations, from starts that learned potentials proposed, and r²SCAN+rVV10, optB88-vdW and RPBE are single points on those structures. optB88-vdW is close kin to rev-vdW-DF2, so their agreement shows little, and RPBE has no dispersion, so it binds large fragments too weakly. A star marks what is adsorbed. Each fragment is alone in its cell on a clean face, where a film that grows is crowded and rough. Energies are electronic, with no zero-point energy unless they say so. The slab is Rh72, with its lowest 36 atoms held, in a cell of 1.07 nm² by 25 Å, with a dipole correction. Its k-mesh is 2×2 shifted for structures and 3×3 for energies, which are extrapolated from a Gaussian smearing of 0.2 eV. Each energy had a search for lower electronic states. rev-vdW-DF2's also tested for a magnet, and the other methods have spin only where it found one. Wavenumbers are with the slab held still, so by the reduced mass the stretch of a bond to one of its atoms is too low, by up to about half where that atom is much the lighter. Reactants and products are each at their lowest found, and apart, from runs that aren't among those timed here. Atoms count as bonded within 1.22 times the sum of their covalent radii plus 0.1 Å, and hollows of different stacking aren't told apart.", "search": "The learned potential PET-MAD began 36 scans and 80 guesses with the bonds half made, and refined the lowest. DFT tried 1 of the lowest paths, and a lower one may exist. Moves between sites and conformers are taken to be faster than the step. One calculator jumped between all these structures, which is the likely cause of any warning on its trajectory's energy.", "known_errors": ["Against 15 barriers of small molecules on Ru, Rh, Ir and NiAl, derived from measurements (three are those of functionals that match molecular beams, one of them RPBE), the mean absolute error was 0.41 eV (46% of the mean size) in rev-vdW-DF2, 0.50 (55%) in r²SCAN+rVV10, 0.35 (39%) in optB88-vdW and 0.16 (18%) in RPBE. On average rev-vdW-DF2 put the 7 from the gas 0.56 eV (77%) too low, the 5 splittings on the surface 0.29 eV (31%) too low and the 3 recombinations 0.28 eV (22%) too high. In rev-vdW-DF2, 29 differences between them of over 0.2 eV (0.87 on average) were 58% off, and 86% had the right sign. So rev-vdW-DF2 missed our pass mark (0.2 eV and 25%, with differences under 50% off and 85% right in sign). RPBE met it. Trends between faces are barely tested. No measured case had a halogen, a precursor or a large ligand, or was on Mo or a silicide.", "A random 162 steps were searched again on PET-MAD alone, about three times as hard and from another seed. In rev-vdW-DF2 its top was over 0.1 eV lower (about 14% of a typical barrier) in 24, and that much higher in 11. Only 10 of the lower ones were converged saddles that lead to the products, and those were at most 0.5 eV lower.", "As a test of the program alone, VASP made r²SCAN+rVV10 single points on the same structures for 1099 steps of smaller fragments without spin. Its barriers differed from our DFT code's by a mean 0.004 eV (0.6% of their mean size), and by at most 0.03."], "outcome": "On the lowest proposed path DFT couldn't converge this step's saddle, so the barrier is only an estimate, which may be too high or too low. The top is no stationary point: DFT relaxed it with its reacting coordinates held where PET-MAD's path was highest, and with springs on any other bond within the adsorbate that was about to part. Its distances from the slab were held too, as a first relaxation slid away from that point or was otherwise unsound. ", "in_rev-vdW-DF2": {"apart": {"CH3OH*": "O to 1 Rh", "Cl*": "Cl to 2 Rh", "CH3O*": "O to 2 Rh"}, "at_the_top": {"bonds_to_the_slab_Å": {"O5–Rh(s)": [2.06, 2.07], "Cl7–Rh(s)": [2.44]}, "own_bonds_Å": {"C1–H2": 1.1, "C1–H3": 1.1, "C1–H4": 1.1, "C1–O5": 1.42, "H6–Cl7": 1.3}, "bader_charge_e": -0.36, "bader_charges_e": {"C1": 0.49, "H2": 0.02, "H3": 0.01, "H4": 0.01, "O5": -0.95, "H6": 0.29, "Cl7": -0.23}, "work_function_eV": {"clean": 5.15, "with_it": 4.47}, "d_band_centre_of_the_bonded_atoms_when_clean_eV": -1.59, "largest_move_of_a_slab_atom_Å": 0.06, "wavenumbers_cm-1": "247i 52i 20 50 123 137 157 204 232 320 376 993 1116 1125 1404 1420 1423 2744 2882 2948 2970", "structure_Å": "C1 0.00 0.00 2.62; H2 0.77 -0.48 3.24; H3 -0.61 0.67 3.25; H4 -0.65 -0.78 2.19; O5 0.64 0.77 1.60; H6 -2.85 4.71 2.52; Cl7 -2.26 3.56 2.44; Rh(s) 1.58 -0.22 0.05; Rh(s) -0.51 1.48 0.04; Rh(s) -2.59 3.22 0.05"}}, "notes": ["HCl* has no energy, as it relaxed to Cl* + H*."], "doubts": ["Some of these results are doubtful; see the notes after them."], "notes_on_the_results": {"doubts": ["No minimum was found for HCl on this face, so the barrier leaves out the products. With HCl as a gas they lie 1.65 eV above the reactants in rev-vdW-DF2, and 0.35 eV above this top, so freeing it takes at least that much more."]}, "run_times": ["a search for a fragment's poses with the learned potential PET-MAD (78 atoms): 266 s on 16 vCPUs (Intel Xeon).", "a search for a step's saddles with the learned potential PET-MAD (79 atoms): 3,345 s on 16 vCPUs (Intel Xeon).", "rev-vdW-DF2 search for a saddle and its ends in our DFT code, with the learned potential PET-MAD choosing the steps (79 atoms): 851 s on 16 vCPUs (AMD EPYC).", "rev-vdW-DF2 relaxation of a slab in our DFT code (72 atoms): 34 s on 16 vCPUs (AMD EPYC).", "rev-vdW-DF2 single point on a slab in our DFT code, with a search for lower electronic states, 3 runs (72 to 79 atoms): 25 to 574 s each on 16 vCPUs (AMD EPYC).", "r²SCAN+rVV10 single point on a slab in our DFT code, with a search for lower electronic states, 2 runs (72 to 79 atoms): 122 to 227 s each on 16 vCPUs (AMD EPYC).", "optB88-vdW single point on a slab in our DFT code, with a search for lower electronic states, 2 runs (72 to 79 atoms): 38 to 135 s each on 16 vCPUs (AMD EPYC, Intel Xeon).", "RPBE single point on a slab in our DFT code, with a search for lower electronic states, 2 runs (72 to 79 atoms): 29 to 47 s each on 16 vCPUs (AMD EPYC).", "rev-vdW-DF2 relaxation of a held top in our DFT code, with the learned potential PET-MAD choosing the steps (79 atoms): 110 s on 16 vCPUs (Intel Xeon).", "rev-vdW-DF2 force constants of an adsorbate by finite differences in our DFT code, 2 runs (79 atoms): 261 to 491 s each on 16 vCPUs (AMD EPYC)."]}